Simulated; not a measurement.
{"formula": "MnFe(PO4)2", "space_group": "Pmn2_1", "property": "magnetic ordering temperature, exchange couplings and magnons", "method": {"name": "r²SCAN+U (U = 1.7 eV on Mn and 2.5 eV on Fe) fit to collinear orders' energies, with a classical Monte Carlo", "program": "The DFT code and UppASD 6.0.2", "known_error": "On oxides and fluorides with a U it was mostly too low, and came within a quarter of the measured ordering temperature for 7 of 9 in our first test but only 1 of 11 in a second, where it gave 0.1 to 2 times the measured one, and it was far too high for a ferromagnetic iodide."}, "notes": ["The couplings are from the energies of collinear orders, with the relaxed crystal held. 14 runs were made, in cells of up to 48 atoms. The k-meshes have 16 to 36 points.", "The magnons are from linear spin-wave theory without anisotropy.", "The Curie–Weiss temperature is much rougher than an ordering temperature, and can have the wrong sign where couplings compete.", "A coupling's neighbours are the number of such pairs that an atom of its first site has, on average.", "With a U the couplings and magnons may still be too strong. Classical spins order too low, which can hide that in the temperature.", "The remaining notes are on the crystal's structure and ground state.", "In our tests on oxides, the gap in r²SCAN with a U missed measured ones by 0.5 eV on average, and was about as often too wide as too narrow.", "r²SCAN+U can choose the wrong magnetic order, or give one to a crystal that really has none."], "caution": "Some of these results are doubtful; see the notes after them.", "values": {"neel_temperature_K": 58, "mean_field_temperature_K": 140, "curie_weiss_temperature_K": -150, "model_keeps_the_order": true, "magnon_bandwidth_meV": 19, "fastest_magnon_speed_km_per_s": 4.9, "slowest_magnon_speed_km_per_s": 2.2, "mean_spins_with_what_they_induce_μB": {"Mn": 4.0, "Fe": 5.0}, "chief_couplings": [{"pair": "Fe–Fe", "distance_Å": 3.84, "neighbours": 4, "spins": "opposed", "J_meV": -11.5}, {"pair": "Fe–Fe", "distance_Å": 4.81, "neighbours": 2, "spins": "parallel", "J_meV": -5.0}, {"pair": "Mn–Mn", "distance_Å": 3.87, "neighbours": 4, "spins": "opposed", "J_meV": -2.6}, {"pair": "Mn–Fe", "distance_Å": 5.11, "neighbours": 1, "spins": "opposed", "J_meV": -1.3}, {"pair": "Mn–Fe", "distance_Å": 5.24, "neighbours": 2, "spins": "parallel", "J_meV": 0.43}, {"pair": "Mn–Fe", "distance_Å": 5.3, "neighbours": 1, "spins": "opposed", "J_meV": -0.2}]}, "structure": {"cell": {"a": 5.898, "b": 9.765, "c": 4.81}, "sites": [["Mn", "2a", 0, 0.0354, 0], ["Fe", "2a", 0, 0.5249, 0.377], ["P", "2a", 0, 0.3446, 0.8255], ["P", "2a", 0, 0.8487, 0.5205], ["O", "2a", 0, 0.1914, 0.7655], ["O", "2a", 0, 0.3688, 0.136], ["O", "2a", 0, 0.6951, 0.5708], ["O", "2a", 0, 0.8735, 0.2061], ["O", "4b", 0.2021, 0.4189, 0.6777], ["O", "4b", 0.2035, 0.9185, 0.6665]], "relaxed_in": "r²SCAN+U (U = 1.7 eV on Mn and 2.5 eV on Fe)", "starting_structure": "a calculated one from the Alexandria database"}, "ground_state": {"method": "r²SCAN+U", "program": "dft", "energy_above_hull_meV_per_atom": 11, "magnetic_order": "antiferromagnetic"}, "notes_on_the_results": {"notes": ["They are fitted to E = −Σ J e·e over pairs of unit vectors, so a positive J favours parallel spins. There are 7 couplings, out to 5.3 Å, which take in those of longer bonds. Of the couplings, 1 is too small to tell from none, and taken as none. The fit misses the energies by 0.06 meV per spin, where those energies span 30 meV per spin.", "All of one atom's couplings add up to: Mn +12.7, Fe +38.4 meV. In such a sum each counts as positive where it favours this order. In the model, parallel spins lie 30 meV per spin above this order, with the structure held.", "In the model this order is stable against every small turn, so no spiral, canting or other order lies lower.", "Near its ordering temperature its more weakly coupled spins have lost most of their order, which loosens the ties among the rest. So that temperature is from a second Monte Carlo, on a larger sample that is shaped for the stiffness left there. It is only an estimate, and may be the temperature at which the order spreads across one of that sample's layers.", "With the same couplings, quantum spins that all had one S would have mean-field and Curie–Weiss temperatures (S + 1)/S times as large as these classical ones. But the model's moments differ in size, and if the real spins do too, no such factor holds."]}, "run_times": {"this_property": ["r²SCAN+U single point, 5 runs (24 atoms, 36 k-points, spin-polarised): 30 to 48 s each on 4 vCPUs (AMD EPYC), summing to 3.3 min.", "r²SCAN+U single point, 9 runs (48 atoms, 16 k-points, spin-polarised): 19 to 32 s each on 16 vCPUs (AMD EPYC), summing to 4.0 min.", "UppASD, classical Heisenberg Monte Carlo temperature scan with the model's ground state and spin waves (4 spins and 18 couplings per cell, supercells of some thousands of spins): 20 s on 16 vCPUs (Intel Xeon).", "UppASD, classical Heisenberg Monte Carlo temperature scan on a larger sample (a supercell of some tens of thousands of spins): 1.7 min on 16 vCPUs (Intel Xeon).", "Together these used 1.8 vCPU-hours."]}}